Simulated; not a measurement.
{"formula": "K2MgHfS4", "space_group": "P2/m", "property": "effective masses", "method": {"name": "r²SCAN without spin–orbit coupling or phonons, as the bare bands' conductivity masses, averaged over each edge's carriers at 300 K", "program": "The DFT code and BoltzTraP2 26.3.1", "known_error": "In our tests against HSE06 with spin–orbit coupling, r²SCAN's mean masses were 8% off for the electrons of 12 semiconductors and 13% off for the holes of nine, which were mostly too light."}, "notes": ["A carrier's mass is the harmonic mean over directions.", "The distance to the next band is the least at one k-point, among the states within 0.1 eV of the edge.", "The remaining notes are on the crystal's structure and ground state.", "The gap in r²SCAN is typically 20 to 30% too narrow, by our tests."], "structure": {"cell": {"a": 6.628, "b": 3.811, "c": 7.573, "beta": 107.04}, "sites": [["K", "1a", 0, 0, 0], ["K", "1e", 0.5, 0.5, 0], ["Mg", "1f", 0, 0.5, 0.5], ["Hf", "1g", 0.5, 0, 0.5], ["S", "2m", 0.2396, 0, 0.6891], ["S", "2n", 0.2776, 0.5, 0.3048]], "relaxed_in": "r²SCAN", "starting_structure": "a calculated one from the Alexandria database"}, "values": {"electron_mass_mₑ": 0.61, "electron_masses_by_direction_mₑ": {"along b": 0.26, "along [101]": 1.0, "at 9° from [10−1]": 14}, "electron_density_of_states_mass_mₑ": 1.3, "effective_density_of_conduction_states_at_300_K_per_cm3": 3.7e+19, "conduction_bottom_at": "Γ", "distance_to_the_next_conduction_band_eV": 1.43, "hole_mass_mₑ": 1.2, "hole_masses_by_direction_mₑ": {"along b": 0.58, "at 5° from a": 1.7, "at 5° from the normal to the ab plane": 6.6}, "hole_density_of_states_mass_mₑ": 3.0, "effective_density_of_valence_states_at_300_K_per_cm3": 1.3e+20, "valence_top_at": "Γ", "distance_to_the_next_valence_band_eV": 0.01}, "ground_state": {"method": "r²SCAN", "program": "dft", "energy_above_hull_meV_per_atom": 0, "magnetic_order": "none"}, "run_times": {"this_property": ["r²SCAN single point with band energies (8 atoms, 50 k-points, bands at 84 k-points): 13 s on 4 vCPUs (Intel Xeon).", "r²SCAN single point with band energies, 4 runs (8 atoms, 50 k-points): from 5 s (bands at 320 k-points) to 18 s (bands at 253 k-points) on 16 vCPUs, summing to 43 s.", "BoltzTraP2, band interpolation and Boltzmann transport (8 atoms, 4 bands, 592 irreducible k-points): 8 s on 4 vCPUs (AMD EPYC).", "Together these used 13 vCPU-minutes."]}}